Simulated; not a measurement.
{"formula": "CrOCl", "space_group": "Pmmn", "property": "relaxed structure and ground state", "method": {"name": "PBEsol", "program": "VASP 6.6.1", "in_general": "The crystal is relaxed with density functional theory in VASP, a plane-wave PAW code, using PBEsol, a GGA functional, with spin. DFT starts from a learned potential's guess (PET-MAD or PET-OMat) where that lies near the starting structure, and from the starting structure too where the guess goes far. A few collinear magnetic orders are tried wherever a moment survives, and the relaxation keeps the starting symmetry unless such an order lowers it. All this is at 0 K, for perfectly ordered crystals, without zero-point energy, spin–orbit coupling, a Hubbard U or long-range dispersion forces. VASP gives the energies, forces and stresses, and our own optimiser moves the atoms and the cell, with the stress corrected for the finite cutoff."}, "caution": "Some of these results are doubtful; see the notes after them.", "structure": {"origin_choice": 2, "cell": {"a": 3.129, "b": 3.843, "c": 8.189}, "sites": [["Cr", "2a", 0.25, 0.25, 0.1021], ["O", "2b", 0.25, 0.75, 0.053], ["Cl", "2b", 0.25, 0.75, 0.6924]], "relaxed_in": "PBEsol", "starting_structure": "a calculated one from the Materials Project", "before_relaxation": {"space_group": "Pmmn", "origin_choice": 2, "cell": {"a": 3.19, "b": 3.867, "c": 7.952}, "sites": [["Cr", "2a", 0.25, 0.25, 0.106], ["O", "2b", 0.25, 0.75, 0.0522], ["Cl", "2b", 0.25, 0.75, 0.6814]]}}, "values": {"volume_Å3_per_atom": 16.41, "density_g_per_cm3": 3.49, "formation_energy_eV_per_atom": -1.606, "band_gap_eV": 1.16, "least_direct_gap_eV": 1.24, "magnetic_order": "antiferromagnetic", "net_spin_moment_μB_per_formula_unit": 0.0, "largest_atomic_spin_moment_μB": 2.31}, "notes_on_the_results": {"notes": ["Relaxed CrOCl: space group Pmmn, 6 atoms in the primitive cell, 16.41 Å³ per atom, 3.49 g/cm³", "Neighbours: Cr has 4 O (2 at 1.96 and 2 at 2.02 Å) and 2 Cl at 2.30 Å [CrO₄Cl₂ octahedron, angles 83 to 102°]. O has 4 Cr (2 at 1.96 and 2 at 2.02 Å). Cl has 2 Cr at 2.30 Å (86° apart). The shortest Cr–Cr distance is 2.99 Å.", "The strongest bonds, judged by their lengths, form layers, and the shortest contact between those is Cl–Cl at 4.01 Å.", "Formation energy: −1.606 eV per atom, from bcc Cr (space group Im-3m), O₂ molecules and Cl₂ molecules.", "Magnetism: antiferromagnetic, with no net moment. Spins are opposed in half of the Cr–Cr pairs at 2.99 Å and in all at 3.13 Å. The spins form alternating (102) layers, 2.5 Å apart. The pairs that O bridges at over 140° are Cr–O–Cr at 3.84 Å (156°), all parallel. The moments within atomic spheres, whose radii are about 0.4 of each atom's shortest bond and so grow with it, are Cr ±2.31 μB.", "This is the lowest state found from nine collinear starts. On the structure relaxed from parallel spins, rougher runs with fewer k-points give the states these energies in meV per Cr, by the share of Cr–Cr pairs that are opposed: this order (half at 3.00 Å, none at 3.84 Å and half at 6.93 Å), −6.2; 1/4 at 3.00 Å, none at 3.84 Å and 1/4 at 6.93 Å, −5.1; none at 3.00 Å, none at 3.84 Å and all at 6.93 Å, −0.2; parallel, 0; half at 3.00 Å, all at 3.84 Å and half at 6.93 Å, +27. With each relaxed and with the full k-points, this state lies 12.2 meV per Cr below parallel spins. The list leaves out further states, from +4.5 up.", "By our own fit to the orders' energies, the couplings compete. So a non-collinear order, which this search leaves out, is likely to be lower on the undistorted crystal, although this order's distortion can make up for that.", "This order strains the crystal by up to 0.2% and shifts atoms by up to 0.02 Å, which is averaged out in the structure above.", "Band gap (PBEsol): 1.16 eV, indirect. The least direct gap is 1.24 eV. That is in the zone of the magnetic cell, which is twice as large as the crystal's primitive cell and folds its bands."]}, "run_times": {"this_calculation": ["VASP, PBEsol single point, 14 runs: from 15 s (6 atoms, 80 k-points, light settings) to 78 s (12 atoms, 40 k-points, spin-polarised, light settings) on 16 vCPUs, summing to 10 min.", "VASP, PBEsol single point (24 atoms, 24 k-points, spin-polarised, light settings): 2.9 min on 32 vCPUs (AMD EPYC).", "The learned potential PET-OMat, finite-difference Hessian to precondition DFT's relaxation, 5 runs: from 9 s (6 atoms) to 11 s (12 atoms) on 4 vCPUs (AMD EPYC), summing to 50 s.", "VASP, PBEsol relaxation, 5 runs (spin-polarised): from 90 s (6 atoms, 48 k-points, 5 steps) to 5.3 min (12 atoms, 96 k-points, 3 steps) on 16 vCPUs (AMD EPYC), summing to 18 min.", "VASP, PBEsol single point with band energies (12 atoms, 96 k-points, bands at 164 k-points, spin-polarised): 8.6 min on 16 vCPUs (AMD EPYC).", "Together these used 11 vCPU-hours."]}}